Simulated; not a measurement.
{"formula": "Ni6GaSn", "space_group": "P4/mmm", "property": "relaxed structure and formation energy", "method": {"name": "r²SCAN", "program": "dft", "known_error": "On magnetic metals in our tests, it missed measured formation enthalpies by 0.08 eV per atom and volumes by 2% on average. Its competing phases and elements may have used one too. Put on one zero, their energies agreed within 0.13 meV per atom in nine of ten, but about one magnetic run in fifty ended in another state."}, "notes": ["A learned potential took the relaxation's first steps, and DFT finished it. No distortion of lower symmetry was looked for, except any that an order of spins or orbitals brings, so the crystal may be unstable against one.", "The values with spin–orbit coupling rest on a further run, with no atom moved and the spins started along c. All the others leave it out.", "The hull is built from a list of measured and predicted phases of these elements, in the same method. Most of those were relaxed by a learned potential and then loosely by DFT, which in a few left the potential's cell as it was.", "In our tests the cohesive energies of 22 transition metals missed by 0.4 eV per atom on average, and a compound carries its elements' errors in proportion.", "The states at the Fermi level are averaged over about 0.1 eV.", "A label such as Ni1 counts that element's sites, in the structure's order.", "The formation energy is relative to ferromagnetic fcc Ni, α-Ga and grey Sn.", "Our list of phases has no other structure of this formula, so none was compared.", "r²SCAN puts grey tin, the reference for Sn, about 0.1 eV per atom too far below white tin, the metal (against the real difference in Mehl et al., arXiv:2010.07168). So a metal's formation energy can be about 0.1 eV too high for each Sn atom, as our fit to measured intermetallics also finds, with a wide scatter. That changes its energy above the hull only where elemental Sn is a competing phase.", "r²SCAN can give a metal moments that are too large, or that the real one lacks, and can choose the wrong order."], "caution": "Some of these results are doubtful; see the notes after them.", "values": {"formation_energy_eV_per_atom": -0.197, "energy_above_hull_meV_per_atom": 9, "cohesive_energy_eV_per_atom": 4.45, "band_gap_eV": 0.0, "states_at_fermi_level_per_eV_per_atom": 0.42, "unenhanced_sommerfeld_coefficient_mJ_per_K2_per_mol_of_atoms": 0.99, "density_g_per_cm3": 9.49, "volume_Å3_per_atom": 11.83, "magnetic_order": "antiferromagnetic", "kind_of_order_is_decided_in_this_method": false, "net_moment_μB_per_formula_unit": 0.0, "formation_energy_with_spin_orbit_eV_per_atom": -0.197, "band_gap_with_spin_orbit_eV": 0.0, "states_at_fermi_level_with_spin_orbit_per_eV_per_atom": 0.43, "dimensions_of_bonding": 3, "is_polar": false, "nearest_neighbours_Å": {"Ni–Ga": 2.49, "Ni–Ni": 2.49, "Ni–Sn": 2.57}, "neighbours": {"Ni1": "8 Ni at 2.49 Å and 4 Ga at 2.57 Å [cuboctahedron]", "Ni2": "4 Sn at 2.57 Å and 8 Ni at 2.62 Å [cuboctahedron]", "Ni3": "8 Ni (2 at 2.49, 4 at 2.57 and 2 at 2.62 Å), 2 Ga at 2.49 Å and 2 Sn at 2.62 Å [cuboctahedron]", "Ga": "12 Ni (8 at 2.49 and 4 at 2.57 Å) [cuboctahedron]", "Sn": "12 Ni (4 at 2.57 and 8 at 2.62 Å) [cuboctahedron]"}, "shortest_distances_of_other_pairs_Å": {"Ga–Sn": 3.59, "Ga–Ga": 3.63, "Sn–Sn": 3.63}, "lowest_mixture_of_other_formulas": [{"formula": "Ni3Ga", "space_group": "Pm-3m", "share_of_atoms": 0.5, "formation_energy_eV_per_atom": -0.278, "structure_is_from": "the Materials Project"}, {"formula": "Ni3Sn2", "space_group": "Pnma", "share_of_atoms": 0.312, "formation_energy_eV_per_atom": -0.215, "structure_is_from": "the Materials Project"}, {"formula": "Ni", "share_of_atoms": 0.188}], "energy_above_that_mixture_meV_per_atom": 9}, "structure": {"cell": {"a": 3.631, "c": 7.177}, "sites": [["Ni", "1a", 0, 0, 0], ["Ni", "1b", 0, 0, 0.5], ["Ni", "4i", 0, 0.5, 0.2369], ["Ga", "1c", 0.5, 0.5, 0], ["Sn", "1d", 0.5, 0.5, 0.5]], "relaxed_in": "r²SCAN", "before_relaxation": {"source": "a calculated one, made by putting other elements into a structure from the Materials Project or the Crystallography Open Database and relaxing it with the learned potential PET-OMat", "space_group": "P4/mmm", "cell": {"a": 3.655, "c": 7.28}, "sites": [["Ni", "1a", 0, 0, 0], ["Ni", "1b", 0, 0, 0.5], ["Ni", "4i", 0, 0.5, 0.2375], ["Ga", "1c", 0.5, 0.5, 0], ["Sn", "1d", 0.5, 0.5, 0.5]]}}, "notes_on_the_results": {"notes": ["The relaxed crystal is itself among the listed phases, one built by analogy with a form of Ni₆GaSi.", "The magnetic order is undecided, since the lowest states are too close to rank with confidence."]}, "run_times": {"relaxation_and_ground_state": ["The learned potential PET-OMat, first guess at the structure, which DFT may not use (8 atoms): 10 s on 4 vCPUs (Intel Xeon).", "r²SCAN single point, 14 runs: from 5 s (8 atoms, 486 k-points, spin-polarised, light settings) to 71 s (16 atoms, 484 k-points, spin-polarised) on 4 vCPUs, summing to 5.3 min.", "r²SCAN relaxation, 2 runs (8 atoms, spin-polarised): 58 s (384 k-points, 5 steps) and 1.9 min (968 k-points, 4 steps) on 4 vCPUs.", "r²SCAN single point, 5 runs (16 atoms, spin-polarised, light settings): from 2.5 min (256 k-points) to 22 min (243 k-points) on 4 vCPUs, summing to 54 min.", "r²SCAN single point with band energies (16 atoms, 484 k-points, bands at 141 k-points, spin-polarised): 25 s on 16 vCPUs (AMD EPYC).", "r²SCAN single point with density of states (16 atoms, 98 k-points, 784-point k-mesh for the density of states, spin-polarised): 38 s on 4 vCPUs (AMD EPYC 9R45).", "r²SCAN+SOC single point with density of states (16 atoms, 98 k-points, 784-point k-mesh for the density of states): 3.7 min on 16 vCPUs (AMD EPYC).", "Together these used 5.3 vCPU-hours."]}}